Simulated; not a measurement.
{"formula": "W3Al4Ge2", "space_group": "C2", "property": "relaxed structure and formation energy", "method": {"name": "r²SCAN", "program": "our DFT code", "known_error": "On alloys and other crystals with few anions or none in our tests, it missed measured formation enthalpies by 0.05 eV per atom and volumes by 1.5% on average. Its competing phases and elements may have used any of our builds. Put on one zero, their energies agreed within 0.13 meV per atom in nine of ten, but about one magnetic run in fifty ended in another state."}, "notes": ["A learned potential took the relaxation's first steps, and DFT finished it. No distortion of lower symmetry was looked for, except any that an order of spins or orbitals brings, so the crystal may be unstable against one.", "The values with spin–orbit coupling rest on a further run, with no atom moved. All the others leave it out. In our tests on six compounds, our DFT code and VASP differed by 0.01 eV per atom on average in the coupling's effect on the formation energy.", "The hull is built from a list of measured and predicted phases of these elements, in the same method. Most of those were relaxed by a learned potential and then loosely by DFT, which in a few left the potential's cell as it was.", "In our tests the cohesive energies of 22 transition metals missed by 0.4 eV per atom on average, and a compound carries its elements' errors in proportion.", "The states at the Fermi level are averaged over about 0.1 eV.", "A label such as W1 counts that element's sites, in the structure's order.", "The formation energy is relative to bcc W, fcc Al and diamond Ge.", "Our list of phases has no other structure of this formula, so none was compared."], "structure": {"cell": {"a": 4.826, "b": 8.36, "c": 6.69, "beta": 90.14}, "sites": [["W", "2a", 0, 0, 0], ["W", "4c", 0.2265, 0.7728, 0.6594], ["Al", "2a", 0, 0.3332, 0], ["Al", "2a", 0, 0.666, 0], ["Al", "4c", 0.2363, 0.1026, 0.6691], ["Ge", "4c", 0.2287, 0.44, 0.6705]], "relaxed_in": "r²SCAN", "before_relaxation": {"source": "a calculated one from the Materials Project", "space_group": "C2", "cell": {"a": 4.823, "b": 8.359, "c": 6.691, "beta": 90.2}, "sites": [["W", "2a", 0, 0, 0], ["W", "4c", 0.2263, 0.7721, 0.659], ["Al", "2a", 0, 0.3335, 0], ["Al", "2a", 0, 0.6662, 0], ["Al", "4c", 0.2363, 0.1018, 0.6694], ["Ge", "4c", 0.2287, 0.4397, 0.6706]]}}, "values": {"formation_energy_eV_per_atom": -0.086, "energy_above_hull_meV_per_atom": 39, "cohesive_energy_eV_per_atom": 5.2, "band_gap_eV": 0.0, "states_at_fermi_level_per_eV_per_atom": 0.28, "unenhanced_sommerfeld_coefficient_mJ_per_K2_per_mol_of_atoms": 0.65, "density_g_per_cm3": 9.9, "volume_Å3_per_atom": 14.99, "magnetic_order": "none", "formation_energy_with_spin_orbit_eV_per_atom": -0.072, "band_gap_with_spin_orbit_eV": 0.0, "states_at_fermi_level_with_spin_orbit_per_eV_per_atom": 0.29, "dimensions_of_bonding": 3, "is_polar": true, "nearest_neighbours_Å": {"Al–Al": 2.6, "W–Ge": 2.61, "Al–Ge": 2.62}, "neighbours": {"W1": "2 Ge at 2.61 Å, 8 Al (2 at 2.64, 2 at 2.78 and 4 at 2.79 Å) and 4 W (2 at 3.16 and 2 at 3.48 Å)", "W2": "4 Ge (1 at 2.62, 2 at 2.78 and 1 at 2.80 Å), 6 Al at 2.62 to 2.84 Å and 4 W at 3.05 to 3.48 Å", "Al1": "2 Ge at 2.62 Å, 5 W (2 at 2.68 and 3 at 2.79 Å) and 5 Al (1 at 2.78, 2 at 2.79 and 2 at 3.15 Å)", "Al2": "5 Al (2 at 2.60, 1 at 2.78 and 2 at 2.79 Å), 5 W (2 at 2.68, 2 at 2.78 and 1 at 2.79 Å) and 2 Ge at 3.11 Å", "Al3": "3 Al (1 at 2.60, 1 at 3.15 and 1 at 3.21 Å), 5 W at 2.62 to 2.84 Å and 4 Ge at 2.65 to 2.82 Å", "Ge": "5 W at 2.61 to 2.80 Å and 6 Al at 2.62 to 3.11 Å"}, "shortest_distances_of_other_pairs_Å": {"Ge–Ge": 3.17}, "lowest_mixture_of_other_formulas": [{"formula": "W3Al8", "space_group": "C2/m", "share_of_atoms": 0.524, "formation_energy_eV_per_atom": -0.2, "structure_is_by_analogy": true}, {"formula": "W3Al", "space_group": "Pm-3n", "share_of_atoms": 0.254, "formation_energy_eV_per_atom": -0.082, "structure_is_by_analogy": true}, {"formula": "Ge", "share_of_atoms": 0.222}], "energy_above_that_mixture_meV_per_atom": 39}, "notes_on_the_results": {"notes": ["No lower state came from starting with parallel spins.", "Its electrons could fill whole bands, but these overlap the next by at least 1.36 eV."]}, "run_times": {"relaxation_and_ground_state": ["Our DFT code, r²SCAN single point, 4 runs (9 atoms): from 14 s (75 k-points, spin-polarised) to 28 s (240 k-points, spin-polarised, light settings) on 4 vCPUs (AMD EPYC), summing to 75 s.", "Our DFT code, r²SCAN single point (9 atoms, 600 k-points): 12 s on 16 vCPUs (AMD EPYC).", "Our DFT code, r²SCAN relaxation (9 atoms, 320 k-points, 7 steps): 17 s on 16 vCPUs (AMD EPYC).", "Our DFT code, r²SCAN single point with band energies (9 atoms, 320 k-points, bands at 438 k-points): 15 s on 16 vCPUs (AMD EPYC).", "Our DFT code, r²SCAN single point with density of states (9 atoms, 144 k-points, 1,152-point k-mesh for the density of states): 11 s on 16 vCPUs (AMD EPYC).", "Our DFT code, r²SCAN+SOC single point with density of states (9 atoms, 144 k-points, 1,152-point k-mesh for the density of states): 39 s on 16 vCPUs (AMD EPYC).", "Together these used 30 vCPU-minutes."]}}